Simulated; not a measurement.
{"title": "Self-diffusion of Hf in Hf, by vacancies", "series": ["Guests in Hf, on the host's site"], "method": "Plane-wave PAW DFT in our DFT code, in a neutral periodic cell of the ideal crystal, of fixed size, at 0 K, with no zero-point energy or spin–orbit coupling. The learned potential PET-MAD-S 1.6 proposed starting structures, and gives none of the values. r²SCAN relaxed them with quicker settings: a 2×2×2 k-mesh, a smearing of 0.2 eV, coarser grids, larger cores for a host's late metals, and plane waves that fade out around 390 eV. r²SCAN's energies are single points at those structures, on a 5×5×5 mesh (interpolated from a coarser one) with that cutoff at 390 eV and a search for lower electronic and magnetic states, and are extrapolated from a smearing of 0.1 eV to none. PBEsol, RPBE and optB86b-vdW gave single points on the coarse mesh, with spin only where r²SCAN has moments and with those structures stretched to each one's own lattice, and take r²SCAN's correction for the mesh.", "search": "The potential found 8 forms and tried 33 paths between them. r²SCAN then made 9 relaxations, screened the saddles that could matter by single points, and made 7 climbing-image elastic bands, from bent starts. No saddle's vibrations were calculated. The search allows one vacancy, within 5.7 Å of the guest, and at most one host atom on a wrong site, so it leaves out clusters of vacancies. This is diffusion through the perfect lattice, while in a real film grain boundaries are often much faster.", "definitions": "The guest is one marked atom of the host's. The migration barrier is the highest saddle of the lowest path found on which the guest can travel without end, over the defect's lowest form. The activation energy also has the cost of making the vacancy. A removed host atom joins the host. A relaxation volume is by how much the defect would swell the crystal at a fixed shape (which the bulk modulus also assumes), and directions are on the conventional cell's three axes.", "known_errors": "Against measurements, the main method's activation energies were 7% off on average (0.23 eV, and at worst 32% too low, for Pt in Pt) for self-diffusion in 9 metals, and 6% off on average (0.22 eV, and at worst 17% too high, for Al in Zr) for 14 solutes in Ni, W, Ti and Zr. Differences between guests in one host were off by 0.28 eV, which is 74% of their mean size, and 10 of the 11 over 0.3 eV had the right sign. That misses our mark for the differences. The barrier wasn't checked apart from the other terms. In tests, a final mesh 1.6 times as dense moved 9 barriers by 0.01 eV on average (0.4% of their size, and 0.03 eV at most), and 21 vacancies' formation energies by 0.03 eV on average (1.4% of their size, and 0.13 eV at most). Cells of twice the size moved 14 barriers by 0.09 eV on average (3.0% of their size, and 0.39 eV at most), and 12 vacancies' formation energies by 0.07 eV on average (2.3% of their size, and 0.29 eV at most). VASP in our DFT code's place moved 7 barriers by 0.01 eV on average (0.3% of their size, and 0.02 eV at most), and 4 vacancies' formation energies by 0.01 eV on average (0.3% of their size, and 0.02 eV at most). The search can miss a lower path or form. Of 53 routes that a test searched again, twice as hard and with other potentials, 4 ended with a saddle or a resting form over 0.1 eV lower, and 2 with one that much higher, by up to 23% of the barrier. ", "host": {"name": "Hf", "structure": "hexagonal close-packed", "space_group": "P6_3/mmc (194)", "r²SCAN lattice constants, Å": [3.199, 3.199, 5.047], "r²SCAN bulk modulus, GPa": 110, "supercell": "96 sites, at least 12.79 Å from their images"}, "values": {"migration barrier, eV": {"r²SCAN": 1.08, "PBEsol": 0.92, "RPBE": 0.99, "optB86b-vdW": 0.93}, "vacancy's formation energy, eV": {"r²SCAN": 2.52, "PBEsol": 2.35, "RPBE": 2.24, "optB86b-vdW": 2.32}, "activation energy with equilibrium vacancies, eV": {"r²SCAN": 3.6, "PBEsol": 3.27, "RPBE": 3.23, "optB86b-vdW": 3.25}, "directions": "That barrier is for travel in all three dimensions.", "agreement": "r²SCAN, PBEsol, RPBE and optB86b-vdW put the migration barrier from 0.92 to 1.08 eV, a spread of 15% of r²SCAN's value."}, "rates": {"about": "Each is log₁₀ of a rate in s⁻¹, as ν exp(−E/kT) with that functional's energy. ν is 1.6 THz, the frequency in a sine-shaped well of the limiting hop's r²SCAN height, length and mass. That leaves out the entropy and the number of equivalent hops, which can add two or more decades, and an error of 0.1 eV is 0.75 decades at 400 °C.", "one vacancy's passages over the highest saddle": {"100 °C": {"r²SCAN": -2.3, "PBEsol": -0.2, "RPBE": -1.1, "optB86b-vdW": -0.3}, "400 °C": {"r²SCAN": 4.2, "PBEsol": 5.3, "RPBE": 4.8, "optB86b-vdW": 5.3}, "800 °C": {"r²SCAN": 7.2, "PBEsol": 7.9, "RPBE": 7.6, "optB86b-vdW": 7.8}}, "one guest atom's, with equilibrium vacancies": {"100 °C": {"r²SCAN": -36.4, "PBEsol": -32.0, "RPBE": -31.4, "optB86b-vdW": -31.7}, "400 °C": {"r²SCAN": -14.7, "PBEsol": -12.3, "RPBE": -12.0, "optB86b-vdW": -12.1}, "800 °C": {"r²SCAN": -4.7, "PBEsol": -3.2, "RPBE": -3.0, "optB86b-vdW": -3.1}}}, "the lowest form, in r²SCAN": {"form": "The guest is on a site of Hf, 0.09 Å from its centre. Empty site: Hf (5.0 Å from the guest).", "guest's nearest atoms' distances, Å": {"Hf": [3.08, 3.08, 3.09, 3.18, 3.19, 3.19, 3.19, 3.19, 3.19, 3.19, 3.19, 3.19]}, "guest's moment, μB": 0.0, "relaxation volume, Å³": -8.2, "atoms around the guest (x y z from it, Å)": "Hf -1.59 -0.93 2.47; Hf 0.00 1.84 2.47; Hf 1.60 -0.92 2.47; Hf 0.00 1.82 -2.61; Hf -1.58 -0.92 -2.61; Hf 1.59 2.76 -0.08; Hf -1.59 2.76 -0.08; Hf -3.19 -0.01 -0.08; Hf -1.60 -2.76 -0.08; Hf 1.59 -0.92 -2.61; Hf 3.19 -0.01 -0.08; Hf 1.60 -2.76 -0.08"}, "the highest saddle, in r²SCAN": {"on a hop in which": "the guest moves 3.2 Å", "guest's nearest atoms' distances, Å": {"Hf": [2.75, 2.94, 2.94, 3.14, 3.21, 3.21, 3.33, 3.33]}, "guest's moment, μB": 0.0, "relaxation volume, Å³": -9.7, "atoms around the guest (x y z from it, Å)": "Hf 0.14 2.75 0.00; Hf 0.17 -1.33 2.61; Hf 0.17 -1.33 -2.61; Hf 0.17 -3.14 0.00; Hf -1.40 1.50 -2.47; Hf -1.40 1.50 2.47; Hf 1.69 1.49 2.45; Hf 1.69 1.49 -2.45"}, "path": {"about": "Energies here are r²SCAN's with the quicker settings, over form A, which is the lowest with the final ones. These hops can be repeated without end, and each round advances the guest by 2.77 Å along [2 1 0] on average.", "forms": {"A": {"energy, eV": 0.0, "form": "The guest is on a site of Hf, 0.09 Å from its centre. Empty site: Hf (5.0 Å from the guest)."}, "B": {"energy, eV": 0.0, "form": "The guest is on a site of Hf, 0.01 Å from its centre. Empty site: Hf (5.5 Å from the guest)."}, "C": {"energy, eV": 0.0, "form": "The guest is on a site of Hf, 0.04 Å from its centre. Empty site: Hf (3.2 Å from the guest)."}}, "hops": [{"from": "B", "to": "C", "in which": "an atom of Hf moves 3.19 Å", "top, eV": 1.02}, {"from": "C", "to": "C", "in which": "the guest moves 3.2 Å", "top, eV": 1.02}, {"from": "C", "to": "C", "in which": "an atom of Hf moves 3.19 Å", "top, eV": 1.02}, {"from": "C", "to": "B", "in which": "an atom of Hf moves 3.19 Å", "top, eV": 1.02}]}, "run_times": ["r²SCAN relaxation of the perfect supercell, in our DFT code (96 atoms): 105 s on 16 vCPUs (AMD EPYC).", "r²SCAN single points at the full cutoff, on the fine mesh with a search for lower electronic states, and on the coarse mesh, in our DFT code, 9 runs (95 to 96 atoms): 1,005 to 1,690 s each on 32 vCPUs (AMD EPYC).", "single points in PBEsol, RPBE, optB86b-vdW, in our DFT code, 3 runs (95 to 96 atoms): 333 to 8,202 s each on 8 vCPUs (AMD EPYC).", "relaxations of a reference crystal or molecule in each functional, in our DFT code, 2 runs (2 atoms): 8 to 14 s each on 8 vCPUs (AMD EPYC).", "a search for forms and paths with the learned potential PET-MAD-S 1.6, which only proposes structures (95 atoms): 204 s on 8 vCPUs (AMD EPYC).", "a stretch of the search for the lowest path, which is many r²SCAN relaxations and elastic bands, in our DFT code (95 atoms): 3,843 s on 16 vCPUs (AMD EPYC).", "a search for single sites' forms with the learned potential PET-MAD-S 1.6, which only proposes structures (95 atoms): 109 s on 4 vCPUs (AMD EPYC).", "r²SCAN relaxations of one site, in our DFT code (95 atoms): 364 s on 8 vCPUs (AMD EPYC)."]}